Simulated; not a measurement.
{"formula": "Ce2Sc2Si2C", "space_group": "I4/mmm", "property": "optical response and colour of a metal", "method": {"name": "r²SCAN", "program": "dft", "known_error": "In our tests on 21 metals, its reflectance near 633 nm missed the measured one by 4 percentage points in the median, but by 19 to 28 in copper, TiN and AuAl₂, and in an earlier test by 38 in VN."}, "notes": ["The spectrum is that of independent particles, without local fields or spin–orbit coupling. The free electrons' damping isn't calculated, but taken as 0.1 eV. The transitions between bands are smeared by 0.1 eV, and their lifetimes, which would smooth peaks and dips, are left out.", "A reflectance is a flat surface's at normal incidence, and the colour is that of its mirror reflection in daylight. They and ε are means over polarisations. The film is free-standing and has that mean ε, and the sunlight is AM1.5G. The sphere is far smaller than the wavelength, and a value for a range is a mean over photon energy.", "These are the figures of the magnetic order that is given, and can change much with that order. The plasma energy and colour can be far off if the moments are false. Correlation, which makes the electrons of a narrow f band heavier, is left out, so the real plasma energies are probably lower. r²SCAN misplaces the f levels of Ce, so the transitions from or to them are unreliable.", "The lowest plasmon is taken as the first energy at which ε₁ rises through zero with an ε₂ under 2, or under 5 if that zero is sharp. The strongest peak of energy loss can lie far higher. Over 8 eV ε₁ often grazes zero, so the plasmon can be many eV wide, and another zero could have counted. Its energy hasn't been tested against measurement.", "The remaining notes are on the crystal's structure and ground state.", "r²SCAN leaves the 4f electron of trivalent Ce at the Fermi level, which can make an insulator a metal. A partly filled 4f shell has several states in r²SCAN, and a calculation can end in one that is up to 0.1 eV per atom above the lowest.", "r²SCAN can give a metal moments that are too large, or that the real one lacks, and can choose the wrong order."], "caution": "The crystal's structure or ground state is in some doubt; see the notes after the results.", "values": {"unscreened_plasma_energy_of_free_electrons_eV": 1.26, "least_unscreened_plasma_energy_over_polarisations_eV": 1.16, "polarisation_of_plasmon_and_onset": "across c", "lowest_plasmon_eV": 13.86, "interband_onset_eV": null, "reflectance_percent": {"450 nm": 44, "550 nm": 42, "633 nm": 43, "650 nm": 43}, "permittivity_at_633_nm": {"ε1": 6.5, "ε2": 14}, "interband_ε2": {"0.5 eV": 23, "0.75 eV": 18, "1 eV": 16, "1.25 eV": 19, "1.5 eV": 19, "2 eV": 14, "3 eV": 11, "5 eV": 7.3}, "colour_CIELAB": {"L*": 71, "a*": 1, "b*": -1, "C*": 2}, "sunlight_absorbed_by_an_opaque_piece_percent": 55, "daylight_through_a_10_nm_film_percent": 31, "width_of_hyperbolic_range_eV": 0.0, "absorption_of_a_small_sphere_in_water_um2_per_um3": {"400 to 700 nm": 15, "700 to 1350 nm": 4.9}, "mean_interband_ε2_from_800_to_2500_nm": 18}, "structure": {"cell": {"a": 4.45, "c": 15.66}, "sites": [["Ce", "4e", 0, 0, 0.1654], ["Sc", "4c", 0, 0.5, 0], ["Si", "4e", 0, 0, 0.3741], ["C", "2a", 0, 0, 0]], "relaxed_in": "r²SCAN", "starting_structure": "a guess, made by putting other elements into another crystal's structure, and relaxing or resizing it with learned potentials"}, "ground_state": {"method": "r²SCAN", "program": "dft", "energy_above_hull_meV_per_atom": 0, "magnetic_order": "ferromagnetic", "kind_of_order_is_decided_in_this_method": false}, "notes_on_the_results": {"notes": ["The free electrons' plasma energy is 1.26 eV (1.3 across c and 1.2 along c). The plasmon is given for light polarised across c, where the crystal conducts best. That polarisation's ε₁ first rises through zero at 0.14 eV, but with an ε₂ of 75 that is too damped to count as a plasmon. The lowest zero that is sharp, or has little loss, is the plasmon at 13.86 eV.", "Up to 8 eV, the mean ε₂ of the transitions between bands has local peaks of 19 at 1.5 eV and 8.6 at 6.0 eV. For light polarised across c, the ε₂ of the transitions between bands is already over 1 at 0.3 eV, the lowest energy that is looked at, so no onset is given. A clear window, in which it stays under 1 just above the plasmon, is looked for only where the plasmon lies under 5 eV.", "The absorption of a small sphere of it in water has no strong, clear peak between 0.5 and 5 eV, but rises to 58 μm² per μm³ by 5 eV. The sphere's plasmon needs ε₁ near −3.5 and a small ε₂.", "From 5.84 eV to 6.10 eV, ε₁ is negative for one polarisation and positive for another. But to count as hyperbolic it has to be larger in size than ε₂ in both, and no such range is 0.05 eV wide. Within that stretch it comes nearest at 5.98 eV, where ε is −1.2 + 8.8i across c and 1.2 + 8.2i along c.", "The remaining notes are on the crystal's structure and ground state.", "The magnetic order is undecided, since the lowest states are too close to rank with confidence."]}, "run_times": {"this_property": ["r²SCAN single point with independent-particle optics (7 atoms, 576 k-points, 79 empty bands, k·p interpolation between the k-points, spin-polarised): 27 min on 4 vCPUs (Intel Xeon)."]}}